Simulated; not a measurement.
{"title": "AsH₂C(CH₃)₃(g) + CH₃* → AsHC(CH₃)₃* + CH₄(g), at a surface Ga atom on GaAs(111)A-2×2", "sort": "exchange with a surface group", "process": "epitaxy on GaAs from the vapour, or its doping, pretreatment or contamination", "equation": "AsH₂C(CH₃)₃(g) + CH₃* → AsHC(CH₃)₃* + CH₄(g)", "surface": "GaAs(111)A-2×2: one Ga vacancy in each 2×2 unit. It is clean but for the reacting site. The site is two bonded surface atoms (Ga and As), of which the first bears CH₃ and the second H. The step takes place at the first of those two atoms. In the equation, * marks a group on the surface.", "molecules": ["tert-butylarsine"], "series": [{"series": "exchange with a surface group, as the reaction changes (crystal: GaAs; face: (111)A-2×2; cover of the other sites: none; other atom's group: H; at a surface Ga atom)", "what_changes": "the reaction", "here": "AsH₂C(CH₃)₃(g) + CH₃* → AsHC(CH₃)₃* + CH₄(g)"}, {"series": "exchange with a surface group, as the face changes (reaction: AsH₂C(CH₃)₃(g) + CH₃* → AsHC(CH₃)₃* + CH₄(g); crystal: GaAs; cover of the other sites: none; other atom's group: H; at a surface Ga atom)", "what_changes": "the face", "here": "(111)A-2×2"}, {"series": "exchange with a surface group, as the crystal changes (reaction: AsH₂C(CH₃)₃(g) + CH₃* → AsHC(CH₃)₃* + CH₄(g); face: (111)A-2×2; cover of the other sites: none; other atom's group: H)", "what_changes": "the crystal", "here": "GaAs, at a surface Ga atom"}], "method": {"slab": "The slab has 8 atomic layers, and was built at the bulk's r²SCAN+rVV10 lattice constants. Its lowest two layers are held, as is the underside's ending of H on three dangling bonds in four. The top's reconstruction and cover were chosen, and weren't tested against others. For this record DFT relaxed all but the 33 held atoms of the slab's 107 (Ga₄₅As₄₈CH₁₃), in a periodic cell of 13.83 by 13.83 Å at 60° (1.66 nm²) that is 30 Å high.", "dft": "Plane-wave PAW DFT in our DFT code, with a cutoff of 510 eV (around which the plane waves fade out), a 2×2 mesh of k-points shifted from Γ by 0.5 and 0.5 of a step, Gaussian smearing of 0.02 eV and a dipole correction. Each gas is one molecule in a box, at the same cutoff. Structures were converged on r²SCAN+rVV10's own forces, to 0.03 eV/Å unless a doubt says otherwise, by our optimiser, in which a learned potential only chooses the next point. Each energy is then a single point with a search for lower electronic states, magnetic ones included. The values in HSE06-D3(BJ), rev-vdW-DF2, RPBE and ωB97M-V are such single points on r²SCAN+rVV10's structures, and not those methods' own minima or saddles. RPBE has no dispersion term, so can put a state that dispersion binds, as it does a large adsorbed molecule, far too high.", "search": "Paths were searched with the potential PET-MAD (PET-MAD-S 1.6, learned from r²SCAN without spin), with D3(BJ) added. From 3 choices of reacting atoms it relaxed 112 poses with the bonds half made, tried to climb from 16 of them to saddles, and drove the bonds from 10 other starts, and found 21 paths, repeats included. A first search, which drew the gas to the group's own site, gave a higher path. This one drew it to the bare atoms beside that site. 3 of the lowest paths were then tried in DFT. The record gives one that runs downhill from the gas if there is one, and otherwise the lowest, preferring those without side reactions. Each saddle has a negative curvature in DFT, and was followed down on both sides. A lower path, or another reaction altogether, may exist. Any barrier between the gas and the path's start wasn't searched for in DFT.", "zero_point_terms": "They are harmonic, from the vibrations of 16 atoms at and around the reacting bonds, with all the others held. Each is for r²SCAN+rVV10's own states, and needn't suit a method whose value is between others. None is given for a value whose free molecule isn't wholly among those atoms.", "warnings": "The optimiser's points go through the program's interface for dynamics, which can warn of a trajectory's energy whenever the search jumps to an unrelated structure. A real change of electronic state at a given structure shows against its single point, and is then listed as a doubt."}, "known_errors": ["This sort of step hasn't been checked against measurements. Where 17 of our saddles' energies from the gas were set against experiments, mostly for small molecules on silicon and metals, r²SCAN+rVV10 was off by 0.38 eV on average (70% of their mean size), and too low in 16. On the same structures the error was 0.30 eV (55%) in rev-vdW-DF2, 0.28 eV (51%) in RPBE.", "In 94 random steps of this kind, a second search with two to four times the tries found a path more than 0.1 eV lower, or one with no barrier, in 6, where barriers averaged 1.0 eV. Six slower ones hadn't ended, and neither search can find a mechanism that wasn't among its routes.", "On our structures, mostly of non-metals, VASP's single points repeated 133 of r²SCAN+rVV10's barriers to 0.008 eV on average (1% of their mean size), and 159 reaction energies to 0.012 eV (1%). A finer k-mesh moved such values by under 0.01 eV on average (under 1%), and by 0.17 eV at most.", "Energies are electronic ones, extrapolated to no smearing, with no zero-point, thermal or entropy terms and no spin–orbit coupling. They hold for this slab and coverage, and the slab's size wasn't varied for this case."], "reacting_bonds": {"site_and_mechanism": "the molecule's H atom bonds to the surface group's C atom, and the rest of the molecule stays on the surface", "bonds_to_form": ["H122–C104"], "bonds_to_break": ["As108–H122", "Ga4–C104"], "pairs_that_the_search_drew_together": ["As108–Ga3"]}, "outcome": "One saddle was found on the path.", "values": [{"quantity": "barrier", "definition": "The energy of the saddle less that of the path's start.", "eV": {"r²SCAN+rVV10": 1.11, "HSE06-D3(BJ)": 1.15, "rev-vdW-DF2": 1.08, "RPBE": 1.18, "ωB97M-V": 1.36}, "agreement": "The slab's 4 methods with dispersion span 0.28 eV, or 25% of r²SCAN+rVV10's value.", "zero_point_term_to_add_eV": {"r²SCAN+rVV10": -0.08}}, {"quantity": "saddle's energy from the gas", "definition": "The energy of the saddle less that of the reactants apart. It's negative where the saddle lies below the gas's level.", "eV": {"r²SCAN+rVV10": 0.2, "HSE06-D3(BJ)": 0.02, "rev-vdW-DF2": 0.34, "RPBE": 1.17, "ωB97M-V": 0.42}, "agreement": "The slab's 4 methods with dispersion agree on the sign, and span 0.40 eV, or 200% of r²SCAN+rVV10's value. RPBE, without dispersion, has the same sign as r²SCAN+rVV10."}, {"quantity": "reverse barrier", "definition": "The energy of the saddle less that of the path's end.", "eV": {"r²SCAN+rVV10": 1.41, "HSE06-D3(BJ)": 1.43, "rev-vdW-DF2": 1.5, "RPBE": 1.7, "ωB97M-V": 1.65}, "agreement": "The slab's 4 methods with dispersion span 0.24 eV, or 17% of r²SCAN+rVV10's value.", "zero_point_term_to_add_eV": {"r²SCAN+rVV10": -0.13}}, {"quantity": "adsorption energy", "definition": "The energy of the path's start less that of the reactants apart. It's negative where the gas binds, before it reacts. Only places near the reacting sites were searched.", "eV": {"r²SCAN+rVV10": -0.91, "HSE06-D3(BJ)": -1.13, "rev-vdW-DF2": -0.73, "RPBE": -0.01, "ωB97M-V": -0.93}, "agreement": "The slab's 4 methods with dispersion agree on the sign, and span 0.40 eV, or 44% of r²SCAN+rVV10's value."}, {"quantity": "reaction energy", "definition": "The energy of the products apart less that of the reactants apart. It's negative where the step releases energy. The surface after was relaxed from this path's end, and may not be in its lowest form.", "eV": {"r²SCAN+rVV10": -1.03, "HSE06-D3(BJ)": -1.19, "rev-vdW-DF2": -1.01, "RPBE": -0.64, "ωB97M-V": -1.01}, "agreement": "The slab's 4 methods with dispersion agree on the sign, and span 0.18 eV, or 17% of r²SCAN+rVV10's value. RPBE, without dispersion, has the same sign as r²SCAN+rVV10."}, {"quantity": "reaction energy before anything leaves", "definition": "The energy of the path's end less that of the reactants apart.", "eV": {"r²SCAN+rVV10": -1.21, "HSE06-D3(BJ)": -1.41, "rev-vdW-DF2": -1.16, "RPBE": -0.53, "ωB97M-V": -1.22}, "agreement": "The slab's 4 methods with dispersion agree on the sign, and span 0.25 eV, or 21% of r²SCAN+rVV10's value. RPBE, without dispersion, has the same sign as r²SCAN+rVV10."}, {"quantity": "desorption energy of what leaves", "definition": "The energy of the products apart less that of the path's end. It includes the surface's relaxation afterwards, and no barrier to it was searched for.", "eV": {"r²SCAN+rVV10": 0.18, "HSE06-D3(BJ)": 0.22, "rev-vdW-DF2": 0.15, "RPBE": -0.11, "ωB97M-V": 0.22}, "agreement": "The slab's 4 methods with dispersion agree on the sign, and span 0.07 eV, or 39% of r²SCAN+rVV10's value. RPBE, without dispersion, has the opposite sign to r²SCAN+rVV10.", "zero_point_term_to_add_eV": {"r²SCAN+rVV10": -0.03}}], "rate_constants": {"about": "log₁₀ of rates in s⁻¹ over one saddle at one site, by harmonic transition-state theory. Each takes its method's energies, and r²SCAN+rVV10's quantum vibrations of the atoms that the zero-point terms cover, with those under 50 cm⁻¹ raised to that. The spread is that of the methods with dispersion. It isn't the whole error, since tunnelling, other paths, anharmonic motion and the other atoms' entropy are left out. None is given where a barrier is too low for the theory, or from a molecule that the method binds by under 3kT. They haven't been checked against measurements, and aren't rates of growth or etching.", "tables": [{"of": "From the path's start over the saddle. The molecule can desorb instead, so this doesn't rank gases by how readily they react.", "rates": [{"celsius": 400, "log10_per_second": {"r²SCAN+rVV10": 4.6, "HSE06-D3(BJ)": 4.3, "rev-vdW-DF2": 4.9, "RPBE": null, "ωB97M-V": 2.8}, "spread_in_decades": 2.1}, {"celsius": 550, "log10_per_second": {"r²SCAN+rVV10": 6.0, "HSE06-D3(BJ)": 5.8, "rev-vdW-DF2": 6.2, "RPBE": null, "ωB97M-V": 4.5}, "spread_in_decades": 1.7}, {"celsius": 700, "log10_per_second": {"r²SCAN+rVV10": 7.0, "HSE06-D3(BJ)": 6.9, "rev-vdW-DF2": 7.2, "RPBE": null, "ωB97M-V": 5.8}, "spread_in_decades": 1.4}]}, {"of": "Backwards from the path's end over the saddle. The molecule can desorb instead, so this doesn't rank gases by how readily they react.", "rates": [{"celsius": 400, "log10_per_second": {"r²SCAN+rVV10": null, "HSE06-D3(BJ)": 0.9, "rev-vdW-DF2": null, "RPBE": null, "ωB97M-V": -0.7}}]}]}, "notes": ["A separate search over sites and conformers found no product of this equation alone that lies more than 0.05 eV below this path's."], "states": {"about": "All of these are r²SCAN+rVV10's, unless a key names another method. An atom's number is its place in the cell, and a bonded neighbour is any atom within about 1.3 times the sum of the covalent radii, which at a saddle can be a mere contact. Energies count from the surface before the step, with any arriving gas far away. An imaginary wavenumber is from DFT's curvature along a direction that the optimiser's model gave, so its size is a lower limit. Stiff vibrations are the harmonic ones above 1300 cm⁻¹, of the atoms around the reacting bonds alone. A slab's gap and edges are those of the whole thin slab at its k-points, surface states and underside included, so they aren't the material's own. Those points omit Γ, so they can overstate even the slab's gap, and serve only to compare states. Where a molecule has no bound empty level, its LUMO is a state of its box. The dipole is the whole cell's, and is positive where its positive end is on top.", "in_order": [{"state": "the surface before the step", "is": "a minimum", "lengths_Å": {"Ga4–C104": 1.97}, "stiff_vibrations_per_cm": [1447, 1448, 2144, 3022, 3108, 3112], "bonded_neighbours_Å": {"Ga3": "As15 2.38, As13 2.40, As10 2.43", "Ga4": "C104 1.97, As17 2.45, As13 2.50, As14 2.51", "C104": "H106 1.09, H105 1.09, H107 1.09, Ga4 1.97"}, "bader_charges_e": {"Ga3": 0.67, "Ga4": 0.94, "C104": -0.38}, "gap_eV": {"r²SCAN+rVV10": 1.32, "HSE06-D3(BJ)": 1.69}, "band_edges_from_the_vacuum_eV": {"r²SCAN+rVV10": {"highest_filled": -4.56, "lowest_empty": -3.23}, "HSE06-D3(BJ)": {"highest_filled": -4.69, "lowest_empty": -3.0}}, "dipole_e_Å": 0.02}, {"state": "the arriving gas", "is": "a molecule of AsC₄H₁₁", "lengths_Å": {"As108–H122": 1.52}, "stiff_vibrations_per_cm": [2159, 2173], "bonded_neighbours_Å": {"As108": "H123 1.52, H122 1.52, C109 2.01", "H122": "As108 1.52"}, "bader_charges_e": {"As108": 0.73, "H122": -0.27}, "homo_lumo_gap_eV": {"r²SCAN+rVV10": 5.76, "HSE06-D3(BJ)": 5.99}}, {"state": "the path's start", "is": "a minimum", "energy_eV": -0.91, "lengths_Å": {"H122–C104": 3.44, "As108–H122": 1.51, "Ga4–C104": 1.98, "As108–Ga3": 2.59}, "stiff_vibrations_per_cm": [1446, 1450, 2164, 2206, 2228, 3021, 3100, 3104], "bonded_neighbours_Å": {"Ga3": "As15 2.42, As13 2.42, As10 2.46, As108 2.59", "Ga4": "C104 1.98, As17 2.44, As13 2.48, As14 2.51", "C104": "H106 1.09, H107 1.09, H105 1.09, Ga4 1.98", "As108": "H122 1.51, H123 1.51, C109 1.99, Ga3 2.59", "H122": "As108 1.51"}, "bader_charges_e": {"Ga3": 0.71, "Ga4": 0.93, "C104": -0.38, "As108": 0.72, "H122": -0.23, "sum over the atoms from the gas": 0.16}, "gap_eV": {"r²SCAN+rVV10": 1.32, "HSE06-D3(BJ)": 1.68}, "dipole_e_Å": 0.69}, {"state": "the saddle", "is": "a saddle", "energy_eV": 0.2, "lengths_Å": {"H122–C104": 1.44, "As108–H122": 1.84, "Ga4–C104": 2.2, "As108–Ga3": 2.46}, "angles_deg": {"As108–H122–C104": 161, "Ga4–C104–H122": 75}, "imaginary_wavenumber_per_cm": 1159, "stiff_vibrations_per_cm": [1340, 1437, 1482, 2169, 2174, 2937, 3042, 3113], "bonded_neighbours_Å": {"Ga3": "As15 2.42, As13 2.45, As108 2.46, As10 2.47", "Ga4": "C104 2.20, As17 2.42, As13 2.44, As14 2.50", "C104": "H106 1.09, H107 1.09, H105 1.10, Ga4 2.20", "As108": "H123 1.51, H122 1.84, C109 2.00, Ga3 2.46", "H122": "As108 1.84"}, "bader_charges_e": {"Ga3": 0.72, "Ga4": 0.86, "C104": -0.42, "As108": 0.29, "H122": 0.17}, "gap_eV": {"r²SCAN+rVV10": 1.34, "HSE06-D3(BJ)": 1.71}, "dipole_e_Å": 0.51}, {"state": "the path's end", "is": "a minimum", "energy_eV": -1.21, "lengths_Å": {"H122–C104": 1.09, "As108–H122": 3.22, "Ga4–C104": 3.27, "As108–Ga3": 2.43}, "bonded_neighbours_Å": {"Ga3": "As108 2.43, As15 2.45, As13 2.49, As10 2.50", "Ga4": "As17 2.38, As13 2.40, As14 2.44", "C104": "H107 1.09, H106 1.09, H105 1.09, H122 1.09", "As108": "H123 1.52, C109 2.02, Ga3 2.43", "H122": "C104 1.09"}, "bader_charges_e": {"Ga3": 0.7, "Ga4": 0.7, "C104": -0.02, "As108": 0.25, "H122": 0.0}, "gap_eV": {"r²SCAN+rVV10": 1.31, "HSE06-D3(BJ)": 1.68}, "dipole_e_Å": 0.05}, {"state": "the surface after the step", "is": "a minimum", "lengths_Å": {"As108–Ga3": 2.43}, "stiff_vibrations_per_cm": [2140, 2141], "bonded_neighbours_Å": {"Ga3": "As108 2.43, As15 2.45, As13 2.49, As10 2.50", "Ga4": "As17 2.38, As13 2.40, As14 2.43", "As108": "H123 1.52, C109 2.02, Ga3 2.43"}, "bader_charges_e": {"Ga3": 0.7, "Ga4": 0.68, "As108": 0.25}, "gap_eV": {"r²SCAN+rVV10": 1.3, "HSE06-D3(BJ)": 1.66}, "band_edges_from_the_vacuum_eV": {"r²SCAN+rVV10": {"highest_filled": -4.6, "lowest_empty": -3.31}, "HSE06-D3(BJ)": {"highest_filled": -4.77, "lowest_empty": -3.1}}, "dipole_e_Å": -0.01}, {"state": "the leaving gas", "is": "a molecule of CH₄", "lengths_Å": {"H122–C104": 1.09}, "bonded_neighbours_Å": {"C104": "H106 1.09, H107 1.09, H122 1.09, H105 1.09", "H122": "C104 1.09"}, "bader_charges_e": {"C104": 0.02, "H122": -0.01}, "homo_lumo_gap_eV": {"r²SCAN+rVV10": 9.73, "HSE06-D3(BJ)": 10.18}}]}, "structures": {"about": "Positions in Å of the reacting groups and the atoms that hold them, with the vacuum along +z. The slab is periodic in its plane, so two bonded atoms may be printed a cell apart. The minima and saddles are r²SCAN+rVV10's.", "the path's start": "Ga3 12.77 2.09 17.72; Ga4 9.23 4.14 18.17; As10 13.87 -0.07 17.27; As13 10.40 2.16 17.24; As14 6.89 4.00 17.28; As15 14.17 4.04 17.40; As17 10.23 6.25 17.43; C104 9.05 3.96 20.14; H105 8.49 4.81 20.52; H106 8.51 3.05 20.39; H107 10.03 3.95 20.63; As108 12.83 1.99 20.31; C109 12.04 0.56 21.46; C110 12.13 0.99 22.92; H111 11.71 0.20 23.55; H112 13.16 1.17 23.23; H113 11.54 1.90 23.10; C114 10.60 0.38 21.02; H115 10.13 -0.39 21.64; H116 10.02 1.30 21.12; H117 10.53 0.05 19.98; C118 12.85 -0.71 21.22; H119 12.83 -1.00 20.16; H120 13.89 -0.60 21.52; H121 12.42 -1.53 21.80; H122 12.31 3.23 20.99; H123 14.24 2.06 20.85", "the saddle": "Ga3 12.77 2.11 17.91; Ga4 9.31 4.11 17.97; As10 13.86 -0.04 17.34; As13 10.44 2.11 17.14; As14 6.90 3.99 17.30; As15 14.17 4.02 17.39; As17 10.26 6.27 17.44; C104 9.10 4.15 20.16; H105 8.22 4.75 19.85; H106 8.69 3.28 20.69; H107 9.63 4.80 20.86; As108 11.94 2.61 20.18; C109 11.60 1.09 21.42; C110 11.17 1.66 22.77; H111 10.96 0.84 23.46; H112 11.95 2.28 23.22; H113 10.27 2.27 22.69; C114 10.48 0.25 20.81; H115 10.25 -0.59 21.47; H116 9.56 0.83 20.68; H117 10.76 -0.15 19.84; C118 12.87 0.26 21.56; H119 13.18 -0.15 20.60; H120 13.69 0.86 21.96; H121 12.69 -0.57 22.25; H122 10.38 3.54 19.91; H123 12.97 3.39 20.98", "the path's end": "Ga3 12.80 2.07 18.19; Ga4 9.27 4.15 17.50; As10 13.84 -0.02 17.28; As13 10.49 2.10 17.25; As14 6.85 3.99 17.29; As15 14.14 3.98 17.41; As17 10.25 6.31 17.41; C104 8.83 4.10 20.74; H105 8.44 5.06 20.41; H106 8.16 3.30 20.43; H107 8.91 4.10 21.83; As108 12.64 2.39 20.59; C109 12.07 0.64 21.42; C110 12.08 0.87 22.93; H111 11.75 -0.04 23.45; H112 13.09 1.11 23.29; H113 11.42 1.68 23.22; C114 10.65 0.36 20.95; H115 10.25 -0.52 21.48; H116 9.98 1.20 21.15; H117 10.61 0.14 19.88; C118 12.99 -0.52 21.07; H119 13.01 -0.70 19.99; H120 14.01 -0.34 21.40; H121 12.63 -1.44 21.56; H122 9.83 3.94 20.33; H123 14.14 2.19 20.79"}, "run_times": ["relaxations with the learned potential PET-MAD and D3(BJ) (107 atoms): 23 s on 8 vCPUs (AMD EPYC).", "search for the step's paths with the learned potential PET-MAD and D3(BJ), 2 runs (123 atoms): 1,770 to 2,525 s each on 16 vCPUs (AMD EPYC).", "r²SCAN+rVV10 relaxation in our DFT code, with the learned potential PET-MAD choosing the steps, 13 runs (107 to 123 atoms): 103 to 816 s each on 16 vCPUs (AMD EPYC, Intel Xeon).", "r²SCAN+rVV10 single point in our DFT code, with a search for lower electronic states, 19 runs (107 to 123 atoms): 222 to 1,406 s each on 16 vCPUs (AMD EPYC, Intel Xeon).", "r²SCAN+rVV10 relaxation of a molecule in our DFT code, with the learned potential PET-MAD choosing the steps, 3 runs (5 to 16 atoms): 15 to 51 s each on 8 vCPUs (AMD EPYC, Intel Xeon).", "r²SCAN+rVV10 single point of a molecule in our DFT code, with a search for lower electronic states, 3 runs (5 to 16 atoms): 16 to 26 s each on 8 vCPUs (AMD EPYC, AMD EPYC 9755).", "r²SCAN+rVV10 search for saddles and their ends in our DFT code, with the learned potential PET-MAD choosing the steps, 2 runs (123 atoms): 2,375 to 2,547 s each on 16 vCPUs (AMD EPYC).", "rev-vdW-DF2 single point of a molecule in our DFT code, with a search for lower electronic states, 3 runs (5 to 16 atoms): 10 to 18 s each on 8 vCPUs (AMD EPYC, Intel Xeon).", "RPBE single point of a molecule in our DFT code, with a search for lower electronic states, 3 runs (5 to 16 atoms): 7 to 15 s each on 8 vCPUs (AMD EPYC, Intel Xeon).", "HSE06-D3(BJ) single point of a molecule in our DFT code, with a search for lower electronic states, 3 runs (5 to 16 atoms): 11 to 27 s each on 8 vCPUs (AMD EPYC).", "ωB97M-V single point of a molecule in our DFT code, with a search for lower electronic states, 3 runs (5 to 16 atoms): 36 to 60 s each on 8 vCPUs (AMD EPYC).", "rev-vdW-DF2 single point in our DFT code, with a search for lower electronic states (107 atoms): 211 s on 16 vCPUs (AMD EPYC).", "RPBE single point in our DFT code, with a search for lower electronic states (107 atoms): 218 s on 16 vCPUs (AMD EPYC).", "HSE06-D3(BJ) single point in our DFT code, with a search for lower electronic states (107 atoms): 38 s on one H100.", "ωB97M-V single point in our DFT code, with a search for lower electronic states (107 atoms): 120 s on one H100.", "rev-vdW-DF2 single points on 4 structures in our DFT code, with a search for lower electronic states, 2 runs (123 atoms): 816 to 1,796 s each on 16 vCPUs (AMD EPYC, Intel Xeon).", "RPBE single points on 4 structures in our DFT code, with a search for lower electronic states, 2 runs (123 atoms): 1,151 to 1,175 s each on 16 vCPUs (Intel Xeon).", "HSE06-D3(BJ) single points on 4 structures in our DFT code, with a search for lower electronic states, 2 runs (123 atoms): 157 to 159 s each on one H100.", "ωB97M-V single points on 4 structures in our DFT code, with a search for lower electronic states, 2 runs (123 atoms): 505 to 513 s each on one H100.", "r²SCAN+rVV10 force constants by finite differences in our DFT code, 10 runs (107 to 123 atoms): 2,339 to 7,190 s each on 16 vCPUs (AMD EPYC, Intel Xeon).", "r²SCAN+rVV10 force constants by finite differences in our DFT code, 3 runs (5 to 16 atoms): 48 to 74 s each on 8 vCPUs (AMD EPYC).", "search for the lowest product with the learned potential PET-MAD and D3(BJ) (123 atoms): 250 s on 16 vCPUs (Intel Xeon)."]}